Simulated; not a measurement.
{"formula": "Ti4CSb2N", "space_group": "P-3m1", "property": "Bader charges", "method": {"name": "r²SCAN, with Bader's analysis of the density", "program": "our DFT code", "known_error": "In our tests on over 100 crystals, our DFT code's and VASP's mean charges of an element differed by 0.01 e in the median, and by about 0.3 e at most, in perchlorates, where our DFT code's match a calculation with all the electrons."}, "notes": ["Sites are numbered by element in the order of the structure's list, and are given only where an element's atoms differ by 0.05 e or more.", "A Bader charge is not an oxidation state: in a salt it's usually smaller, and in an alloy it also counts how the atoms share the space.", "Our own script averages the atoms' charges, and gives any maximum of the density on a bond between two like atoms of a non-metal or metalloid to those atoms.", "Electrons between the atoms, as in an electride, count as an atom's unless the density has a maximum there.", "The values leave out spin–orbit coupling."], "values": {"mean_charges_e": {"Ti": 1.48, "C": -2.1, "Sb": -0.94, "N": -1.93}, "charges_of_unlike_sites_e": {"Ti1": 1.51, "Ti2": 1.45}, "mean_basin_volumes_Å3": {"Ti": 9.7, "C": 14.3, "Sb": 26.0, "N": 12.4}}, "structure": {"cell": {"a": 3.25, "c": 12.858}, "sites": [["Ti", "2d", "1/3", "2/3", 0.0842], ["Ti", "2d", "1/3", "2/3", 0.4218], ["C", "1a", 0, 0, 0], ["Sb", "2d", "1/3", "2/3", 0.7463], ["N", "1b", 0, 0, 0.5]], "relaxed_in": "r²SCAN", "starting_structure": "a calculated one from the Open Quantum Materials Database"}, "ground_state": {"method": "r²SCAN", "program": "our DFT code", "energy_above_hull_meV_per_atom": 74, "magnetic_order": "none"}, "run_times": {"this_property": ["Our DFT code, r²SCAN single point with Bader charges (8 atoms, 900 k-points): 21 s on 4 vCPUs (AMD EPYC)."]}}